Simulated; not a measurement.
{"formula": "BaAg2SiTeSe3", "space_group": "P1", "property": "band gap under pressure", "method": {"name": "r²SCAN+rVV10, from cells of slightly less and more volume with the shape and atoms relaxed, at 0 K", "program": "dft", "known_error": "In our tests of r²SCAN on nine mostly stiff crystals without moments, the gap's dE/d ln V was on average 1.0 eV from the measured one and its dE/dP 7 meV per GPa, though a soft crystal's error per GPa can be many times that."}, "notes": ["The slopes leave out spin–orbit coupling, which can change them.", "The remaining notes are on the crystal's structure and ground state.", "r²SCAN+rVV10 puts Cu's and Ag's filled d levels too high, so such a compound's gap is typically 0.6 to 1.1 eV too narrow, and can close."], "caution": "Some of these results are doubtful; see the notes after them.", "values": {"gap_slope_with_pressure_meV_per_GPa": null, "gap_slope_with_log_volume_eV": null, "least_direct_gap_slope_with_log_volume_eV": null, "hydrostatic_bulk_modulus_GPa": 33.4}, "structure": {"cell": {"a": 6.486, "b": 6.527, "c": 6.603, "alpha": 112.45, "beta": 113.89, "gamma": 100.4}, "sites": [["Ag", "1a", 0, 0, 0], ["Ag", "1a", 0.3846, 0.3573, 0.0105], ["Ba", "1a", 0.1792, 0.6834, 0.4757], ["Si", "1a", 0.7183, 0.2119, 0.5235], ["Te", "1a", 0.3687, 0.8452, 0.1122], ["Se", "1a", 0.0603, 0.1792, 0.5204], ["Se", "1a", 0.6696, 0.544, 0.5099], ["Se", "1a", 0.7223, 0.2203, 0.874]], "relaxed_in": "r²SCAN+rVV10", "starting_structure": "a calculated one from the Open Quantum Materials Database"}, "ground_state": {"method": "r²SCAN+rVV10", "program": "dft", "energy_above_hull_meV_per_atom": 42, "band_gap_eV": 0.69, "band_gap_with_spin_orbit_eV": 0.69, "magnetic_order": "none"}, "notes_on_the_results": {"notes": ["With 2% less and more volume (steps of 0.02 in ln V), and the shape and atoms relaxed, the pressure changes by +0.71 and −0.63 GPa, which is a bulk modulus of 33.4 GPa. Each 1% of volume changes a by 0.43%, b by 0.30% and c by 0.35%, and the angles too.", "The r²SCAN+rVV10 gap changes by −39 meV when squeezed and by +48 meV when stretched. Those make no single slope. The squeezed side alone gives a dE/d ln V of 1.96 eV and the stretched side 2.39, and neither counts as a result.", "The least direct gap changes by −39 meV when squeezed and by +48 meV when stretched. Those make no single slope. The squeezed side alone gives a dE/d ln V of 1.96 eV and the stretched side 2.39, and neither counts as a result."]}, "run_times": {"this_property": ["r²SCAN+rVV10 relaxation in a fixed cell, 9 runs (8 atoms, 180 k-points): from 26 s (3 steps) to 43 s (6 steps) on 16 vCPUs (AMD EPYC), summing to 5.3 min.", "r²SCAN+rVV10 single point with band energies, 3 runs (8 atoms, 5×5×5 k-mesh, bands at 96 k-points): 15 to 16 s each on 16 vCPUs (AMD EPYC), summing to 47 s.", "Together these used 97 vCPU-minutes."]}}